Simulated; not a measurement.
{"formula": "Bi12GeO20", "space_group": "I23", "property": "the elastic constants, and the bulk, shear and Young's moduli", "method": {"name": "small strains, starting from the crystal as relaxed in revPBE", "program": "our DFT code", "run_in": "revPBE", "as_run": ["Our DFT code strained the relaxed crystal, in revPBE."], "in_general": "The cell is strained slightly along each independent direction, its atoms are relaxed, and the elastic constants are read from the stresses, in the ground state's own method and magnetic order. The moduli are Hill's means for a dense polycrystal at 0 K. They say how a perfect crystal gives at first, and nothing of when it yields or breaks. Our DFT code, VASP or ABINIT gives the forces and stresses, and our own scripts fit the constants to them. Outside our DFT code they also relax the atoms, and they correct VASP's stress for its cutoff."}, "notes": ["Our DFT code strained the relaxed crystal, in revPBE."], "structure": {"cell": {"a": 10.462}, "sites": [["Bi", "24f", 0.0186, 0.1788, 0.6824], ["Ge", "2a", 0, 0, 0], ["O", "8c", 0.0998, 0.0998, 0.0998], ["O", "8c", 0.3042, 0.3042, 0.3042], ["O", "24f", 0.0111, 0.3677, 0.2572]], "relaxed_in": "revPBE", "starting_structure": "a measured one from the Crystallography Open Database"}, "values": {"bulk_modulus_in_GPa": 42, "shear_modulus_in_GPa": 20, "Young's_modulus_in_GPa": 53}, "notes_on_the_results": {"notes": ["Elastic constants in GPa (atoms relaxed under strains of about 1%): C₁₁ = 86.3, C₁₂ = 19.4, C₄₄ = 14.5.", "A polycrystal, by Hill's mean: bulk modulus 41.7 GPa, shear modulus 20.5 GPa, Young's modulus 52.7 GPa, Poisson's ratio 0.29."]}, "run_times": {"this_calculation": ["Our DFT code, revPBE relaxation in a fixed cell for the elastic constants, 3 runs (33 atoms, 32 k-points): from 6 s (1 step) to 6.1 min (14 steps) on 16 vCPUs, summing to 7.6 min."]}}